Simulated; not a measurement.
{"formula": "Ca2GeP2", "space_group": "Cmc2_1", "property": "Raman spectrum", "method": {"name": "harmonic modes at Γ, from force constants, Born charges and Raman tensors by perturbation theory in r²SCAN, with Placzek's formula for a powder's areas at 532 nm and 300 K, off resonance", "program": "The DFT code, with our own scripts for the modes, their symmetries and their areas", "known_error": "In our tests on 40 insulators, half of 110 measured Raman lines were met within 1.4%, and nine in ten within 7%; the line of largest area was the one that is measured strongest in 8 of 10 crystals (whose spectra we took from memory), and no efficiency was set against a measured one."}, "notes": ["Strongest means of largest area. Widths aren't calculated, and a narrow line may stand taller.", "Only a few kinds of bond are examined in naming a mode's motion, so it may also stretch others.", "Stability away from Γ wasn't calculated."], "caution": "Some of these results are doubtful; see the notes after them.", "values": {"lines_allowed_by_symmetry": 27, "strongest_line_cm-1": 204, "strongest_line_percent_of_area": 13, "strongest_line_efficiency_1e-9_per_cm_per_sr": 4100, "total_efficiency_1e-9_per_cm_per_sr": 32000, "lines": [{"frequency_cm-1": 61, "symmetry": "A2", "area_percent_of_strongest": 59, "kinetic_energy_and_motion": "Ge 44%, Ca 42%"}, {"frequency_cm-1": 79, "symmetry": "B2", "area_percent_of_strongest": 6, "kinetic_energy_and_motion": "Ge 56%, P 30%"}, {"frequency_cm-1": 101, "symmetry": "A1", "area_percent_of_strongest": 20, "kinetic_energy_and_motion": "Ge 46%, P 33%, Ca 21%"}, {"frequency_cm-1": 110, "symmetry": "A1", "area_percent_of_strongest": 23, "kinetic_energy_and_motion": "Ca 86%"}, {"frequency_cm-1": 117, "symmetry": "B1", "area_percent_of_strongest": 2, "kinetic_energy_and_motion": "Ca 70%, P 19%"}, {"frequency_cm-1": 122, "symmetry": "A2", "area_percent_of_strongest": 61, "kinetic_energy_and_motion": "Ca 61%, P 23%, Ge 16%"}, {"frequency_cm-1": 133, "symmetry": "B2", "area_percent_of_strongest": 6, "kinetic_energy_and_motion": "Ca 60%, P 29%"}, {"frequency_cm-1": 138, "symmetry": "A2", "area_percent_of_strongest": 2, "kinetic_energy_and_motion": "Ca 73%, Ge 15%"}, {"frequency_cm-1": 143, "symmetry": "A1", "area_percent_of_strongest": 27, "kinetic_energy_and_motion": "Ca 91%"}, {"frequency_cm-1": 145, "symmetry": "B1", "area_percent_of_strongest": 11, "kinetic_energy_and_motion": "Ca 59%, Ge 32%"}, {"frequency_cm-1": 158, "symmetry": "A1", "area_percent_of_strongest": 55, "kinetic_energy_and_motion": "P 42%, Ge 35%, Ca 23%"}, {"frequency_cm-1": 171, "symmetry": "B2", "area_percent_of_strongest": 20, "kinetic_energy_and_motion": "Ca 59%, Ge 30%"}, {"frequency_cm-1": 176, "symmetry": "A1", "area_percent_of_strongest": 14, "kinetic_energy_and_motion": "Ca 48%, P 46%"}, {"frequency_cm-1": 183, "symmetry": "B2", "area_percent_of_strongest": 24, "kinetic_energy_and_motion": "Ca 44%, P 44%"}, {"frequency_cm-1": 199, "symmetry": "B2", "area_percent_of_strongest": 27, "kinetic_energy_and_motion": "P 59%, Ca 40%"}, {"frequency_cm-1": 204, "symmetry": "A1", "area_percent_of_strongest": 100, "kinetic_energy_and_motion": "Ca 44%, Ge 31%, P 26%"}, {"frequency_cm-1": 221, "symmetry": "A2", "area_percent_of_strongest": 9, "kinetic_energy_and_motion": "P 75%, Ca 24%"}, {"frequency_cm-1": 226, "symmetry": "B1", "area_percent_of_strongest": 26, "kinetic_energy_and_motion": "P 71%, Ca 28%"}, {"frequency_cm-1": 234, "symmetry": "B2", "area_percent_of_strongest": 15, "kinetic_energy_and_motion": "Ca 61%, P 36%"}, {"frequency_cm-1": 236, "symmetry": "A1", "area_percent_of_strongest": 38, "kinetic_energy_and_motion": "P 51%, Ca 44%"}, {"frequency_cm-1": 265, "symmetry": "B2", "area_percent_of_strongest": 1, "kinetic_energy_and_motion": "Ca 75%, Ge 16%"}, {"frequency_cm-1": 279, "symmetry": "A2", "area_percent_of_strongest": 13, "kinetic_energy_and_motion": "P 75%, Ge 24%; stretches Ge–P"}, {"frequency_cm-1": 280, "symmetry": "B1", "area_percent_of_strongest": 2, "kinetic_energy_and_motion": "P 72%, Ge 22%; stretches Ge–P"}, {"frequency_cm-1": 314, "symmetry": "B2", "area_percent_of_strongest": 35, "kinetic_energy_and_motion": "P 69%, Ge 24%; stretches Ge–P"}, {"frequency_cm-1": 315, "symmetry": "A1", "area_percent_of_strongest": 98, "kinetic_energy_and_motion": "P 86%; stretches Ge–P"}, {"frequency_cm-1": 329, "symmetry": "B2", "area_percent_of_strongest": 38, "kinetic_energy_and_motion": "P 84%; stretches Ge–P"}, {"frequency_cm-1": 333, "symmetry": "A1", "area_percent_of_strongest": 41, "kinetic_energy_and_motion": "P 76%, Ge 21%; stretches Ge–P"}], "optical_modes_by_where_symmetry_allows_them": {"Raman": "5A2", "Raman and infrared": "9A1 + 4B1 + 9B2"}, "mean_electronic_permittivity": 11.14}, "structure": {"cell": {"a": 3.809, "b": 19.024, "c": 6.204}, "sites": [["Ca", "4a", 0, 0.0357, 0], ["Ca", "4a", 0, 0.1952, 0.2978], ["Ge", "4a", 0, 0.3883, 0.1929], ["P", "4a", 0, 0.1872, 0.7817], ["P", "4a", 0, 0.4192, 0.8246]], "relaxed_in": "r²SCAN", "starting_structure": "a calculated one from the Alexandria database"}, "ground_state": {"method": "r²SCAN", "program": "dft", "energy_above_hull_meV_per_atom": 89, "magnetic_order": "none"}, "notes_on_the_results": {"notes": ["The line at 315 cm⁻¹ is 98% as strong as the strongest, so a small error could make them change places.", "In the vibration at 204 cm⁻¹, with the largest move of an atom taken as 0.1 Å, the first-order changes of length include −0.01 to +0.04 Å for Ge–P (2.36 to 2.45 Å long, and changing most at 2.36) and −0.12 to +0.12 Å for Ca–P (2.90 to 3.21 Å long, and changing most at 3.21).", "For the three strongest lines, the sites with at least 15% of the kinetic energy are: Ge (31%), Ca1 (26%), P1 (20%) and Ca2 (17%) in the A1 line at 204 cm⁻¹; P1 (64%) and P2 (22%) in the A1 line at 315 cm⁻¹; Ca2 (40%), Ca1 (21%) and Ge (16%) in the A2 line at 122 cm⁻¹. An element's sites are numbered in the structure's order.", "With a least direct gap of only 0.83 eV in r²SCAN, the Raman strengths are rough, and in our test a gap of 1.2 eV gave ZnO the wrong strongest line. They grow fast as a gap narrows, so any error in the gap shows in them, and a laser of 2.33 eV that is near the real gap, or above it, gives other strengths, by resonance.", "Polar modes are given at their transverse frequencies, with only the Raman area that is scattered within about 15 cm⁻¹ of those. Their longitudinal and oblique waves scatter at other frequencies, up to 362 cm⁻¹, and are left out of the lines, the total and the shares.", "The remaining notes are on the crystal's structure and ground state.", "In a separate calculation of its elastic constants at 0 K, a strain lowered the structure's energy, so it came out mechanically unstable. These values are for it undistorted.", "Another structure of this formula, one built by analogy with a form of Ba₂GeP₂, in space group P2_1/c, lies 30 meV per atom below the crystal.", "In r²SCAN, a gap as narrow as this crystal's is often half the real one, or less."]}, "run_times": {"this_property": ["r²SCAN DFPT Γ-point phonons, permittivity and Born charges with their ground state (10 atoms, 135 k-points, 336-point k-mesh for the density and further k-points of its own for the field's response): 2.8 min on 16 vCPUs (Intel Xeon).", "r²SCAN DFPT Raman tensors and χ⁽²⁾ with their ground state (10 atoms, 48 k-points, 384-point k-mesh for the density and further k-points of its own for the field's response): 31 min on 16 vCPUs (Intel Xeon).", "Together these used 9.0 vCPU-hours."]}}